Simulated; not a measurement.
{"formula": "ZrFeIrAl", "space_group": "F-43m", "property": "shifts of the vibrations at Γ with pressure", "method": {"name": "harmonic modes at Γ, from force constants by perturbation theory in r²SCAN, in cells with 2% less and more volume, with the shape and atoms relaxed", "program": "The DFT code, with our own scripts for the modes and their slopes", "known_error": "In our tests on 14 insulators without moments, half of 62 measured slopes, all under 10 cm⁻¹ per GPa, were met within 0.4, and nine in ten within 1.1."}, "notes": ["A Grüneisen parameter is −d ln ν/d ln V, and a slope is that times the frequency over the bulk modulus, both at zero pressure and 0 K.", "Polar modes are taken at their transverse frequencies.", "In our tests, two codes' Grüneisen parameters differed by up to 0.15 for lines above 170 cm⁻¹, and mostly by up to 0.4 for those from 90 to 150, and none under 90 was compared.", "The values leave out spin–orbit coupling.", "The remaining notes are on the crystal's structure and ground state.", "r²SCAN puts the magnetic metals Cr, Fe and Co too low in energy beside many of their compounds, so one that has been made can seem unstable, most of all where that element is among its competing phases.", "In an intermetallic compound, boride, carbide or silicide of a transition metal, the gap in r²SCAN can be too wide as well as too narrow."], "structure": {"cell": {"a": 6.183}, "sites": [["Zr", "4a", 0, 0, 0], ["Fe", "4c", 0.25, 0.25, 0.25], ["Ir", "4d", 0.75, 0.75, 0.75], ["Al", "4b", 0.5, 0.5, 0.5]], "relaxed_in": "r²SCAN", "starting_structure": "a calculated one from the Open Quantum Materials Database"}, "values": {"highest_mode_slope_cm-1_per_GPa": 2.6, "highest_mode_gruneisen_parameter": 1.84, "least_gruneisen_parameter_of_modes_from_50_cm-1": 1.68, "modes": [{"frequency_cm-1": 206, "symmetry": "T2", "allowed_in": "Raman and infrared", "gruneisen_parameter": 1.91, "slope_cm-1_per_GPa": 1.9, "kinetic_energy_and_motion": "Ir 47%, Zr 24%, Fe 23%"}, {"frequency_cm-1": 244, "symmetry": "T2", "allowed_in": "Raman and infrared", "gruneisen_parameter": 1.68, "slope_cm-1_per_GPa": 2.0, "kinetic_energy_and_motion": "Fe 61%, Zr 37%"}, {"frequency_cm-1": 296, "symmetry": "T2", "allowed_in": "Raman and infrared", "gruneisen_parameter": 1.84, "slope_cm-1_per_GPa": 2.6, "kinetic_energy_and_motion": "Al 85%"}], "bulk_modulus_GPa": 206}, "ground_state": {"method": "r²SCAN", "program": "dft", "energy_above_hull_meV_per_atom": 122, "magnetic_order": "none"}, "notes_on_the_results": {"notes": ["A separate calculation of its harmonic spectrum, by frozen waves, found no imaginary mode at its own wavevectors."]}, "run_times": {"this_property": ["r²SCAN relaxation in a fixed cell, 3 runs (4 atoms, 9×9×9 k-mesh, 1 step): 6 to 7 s each on 4 vCPUs (AMD EPYC), summing to 20 s.", "r²SCAN DFPT Γ-point phonons with their ground state, 3 runs (4 atoms, 9×9×9 k-mesh): 20 to 21 s each on 4 vCPUs (Intel Xeon), summing to 62 s.", "Together these used 5.5 vCPU-minutes."]}}